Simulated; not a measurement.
{"formula": "Ca2MgAs2", "space_group": "Cmc2_1", "property": "point defect", "of": {"defect": "Ca vacancy", "site": ["Ca", "4a", 0, 0.0345, 0]}, "method": {"name": "HSE06 supercell at one k-point, with the atoms held where r²SCAN+rVV10 left them after a search in PBEsol, and corrected for its size", "program": "VASP 6.6.1, with our DFT code for the band gap and the permittivities, and pydefect 0.10.1 for the correction"}, "notes": ["Charges from +2 to −2 were calculated, in a supercell of 50 atoms whose images lie 11.0 Å apart. There, at one mean-value k-point, away from Γ, VASP relaxed 29 defect structures with PBEsol, and then, with r²SCAN+rVV10, the best at each charge that the defect held. A relaxation stops, often at its first step in the second functional, once it is predicted to gain under 4 meV more in the first or 8 meV in the second, and that gain is counted. One that runs out of steps may have up to 50 meV left. The size correction (after Kumagai and Oba) uses a static permittivity of 14.3 to 15.1 by axis. Of two sites it is on the one that is lowest at a charge of −2, by 0.44 eV in PBEsol. Its other charges were started only there, and on another site its levels may differ.", "The remaining notes are on the crystal's structure and ground state.", "The gap in r²SCAN+rVV10 is typically 20 to 30% too narrow, by our tests."], "caution": "Some of these results are doubtful; see the notes after them.", "structure": {"cell": {"a": 4.284, "b": 16.198, "c": 7.205}, "sites": [["Ca", "4a", 0, 0.0345, 0], ["Ca", "4a", 0, 0.2013, 0.3364], ["Mg", "4a", 0, 0.4022, 0.157], ["As", "4a", 0, 0.1767, 0.7513], ["As", "4a", 0, 0.4383, 0.7918]], "relaxed_in": "r²SCAN+rVV10", "starting_structure": "a calculated one, made by putting other elements into a structure from the Materials Project or the Crystallography Open Database and relaxing it with the learned potential PET-OMat"}, "values": {"host_band_gap_eV": 1.9, "stable_charges": [2, -2], "further_charges_may_be_stable": true, "transition_levels": [{"charges": "+2/-2", "above_valence_band_eV": 0.22, "below_conduction_band_eV": 1.68}]}, "ground_state": {"method": "r²SCAN+rVV10", "program": "our DFT code", "energy_above_hull_meV_per_atom": 0, "magnetic_order": "none"}, "notes_on_the_results": {"notes": ["VASP then ran HSE06 on five of the defect's structures and on the perfect cell, with the atoms held. Those are the states that were stable in r²SCAN or might become so, and the hybrid hasn't tested any other charge. The valence-band top is the perfect cell's highest level, moved by r²SCAN's step from its k-point to the true top, and the gap of 1.9 eV is HSE06's by our DFT code.", "As the Fermi level rises through the gap, the defect's charge goes from +2 to −2. (+2/−2) lies 0.22 eV above the valence-band top and 1.68 eV below the conduction-band bottom. It takes more than one electron at once (negative U), and there the charge +1 lies 0.57 eV higher, 0 lies 0.24 eV higher by a hydrogen-like estimate and −1 lies 0.06 eV higher by a hydrogen-like estimate.", "Counting from the valence-band top, the study from r²SCAN+rVV10's energies, in the same gap, has (+2/−1) at 0.10 eV; (−1/−2) shallow, about 0.16 eV from the valence-band top by a hydrogen-like model.", "At a charge of −2, one Ca atom nearby moves 1.0 Å towards the site, and then has 5 As at 2.97 to 3.15 Å and 1 Mg at 3.59 Å. At a charge of +2, one As atom nearby moves 2.7 Å, into the empty site, and then has 2 As at 2.59 Å and 2 Mg at 2.95 Å.", "In HSE06 some of the charge is in a band at a charge of −1, so that state is left out.", "At a charge of 0 or above, the vacancy's holes can bond the anions around it in many ways. So further starting structures brought those anions together, or moved one towards the empty site. The most promising new structures, if any, were also relaxed in r²SCAN+rVV10, and count where it finds them clearly lower. A still lower one isn't ruled out. That near the valence-band top, and at so high a charge, (+2/−2) may not lie in the gap at all, given the error of the correction for the cell's size.", "These further numbers aren't settled. A state at a charge of −1 isn't counted, since some of the charge is in a band. If it is counted, then by HSE06's own states, at +2, +1, 0, −1 and −2, (+2/−1) lies 0.19 eV above the valence-band top, and (−1/−2) lies 0.31 eV above the valence-band top. The energy of so spread a hole depends on the cell. At its one k-point, the perfect crystal's highest filled level lies 0.14 eV below the valence-band top, and the hole gains up to 0.10 eV by exchange with itself.", "At a charge of +2 it has in effect become As on Ca's site beside a vacancy of As. No barrier to that change was calculated, so a plain vacancy may persist, with other levels. Only the nearest neighbours are listed, so longer bonds may be left out.", "A charge of −1 came out stable in r²SCAN, and here its energy is only an estimate, so the level that skips it may be false."], "on_the_method": {"known_error": "This sort of defect wasn't checked systematically, but donors' levels deeper than 0.1 eV were 0.3 eV from measured ones on average, and anion vacancies' 0.5 eV."}}, "run_times": {"this_property": ["Our DFT code, r²SCAN single point, 2 runs (10 atoms): 10 s (48 k-points) and 23 s (162 k-points) on 4 vCPUs (AMD EPYC).", "Our DFT code, r²SCAN single point with band energies, 4 runs (10 atoms, 48 k-points): from 9 s (bands at 7 k-points) to 32 s (bands at 67 k-points) on 4 vCPUs (AMD EPYC), summing to 66 s.", "Our DFT code, HSE06 single point with band energies (10 atoms, 48 k-points, bands at 2 k-points): 75 s on 16 vCPUs (AMD EPYC).", "Our DFT code, r²SCAN single point with band energies (10 atoms, 80 k-points, bands at 4 k-points): 14 s on 4 vCPUs (AMD EPYC).", "Our DFT code, r²SCAN DFPT Γ-point phonons, permittivity and Born charges with their ground state (10 atoms, 60 k-points, further k-points of its own for the field's response): 41 s on 16 vCPUs (AMD EPYC).", "pydefect, finite-size charge corrections, 26 runs: 2 to 3 s each on 4 vCPUs, summing to 57 s.", "Its runs, timed or not, include those on the perfect crystal, and the semilocal search for the defect's structures."]}}